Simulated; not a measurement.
{"material": "amorphous SiO₂/largely crystalline HfO₂ with an oxide layer of Tb", "family": "dipole layers between amorphous silica and largely crystalline hafnia", "design": {"dopant": "Tb", "codopant": null, "share": 50}, "added_cations_1e14_per_cm2": {"Tb": 7.26}, "method": "Learned potentials made this structure. NEP89 quenched the two films, and PET-MAD relaxed them, and then, with every mass set to 25 u, melted the middle of the stack at 5000 K, held it at 3200 K for 4.5 ps, cooled it to 1400 K in 9 ps and then to 100 K, and relaxed it. r²SCAN in our DFT code at 500 eV (PAW, Γ point, dipole correction) then relaxed it for up to 12 steps, towards 0.12 eV/Å. Atoms tagged 0 stayed where the potentials put them, and those tagged 2 moved as one body. The undoped stacks' and crystalline oxides' values were calculated beforehand in our DFT code, with the same PAW files. A threshold shift is the vacuum step of a blank, which is the same stack with a layer of HfO₂, less this stack's. The learned potential is poor for open 4f shells, so it melted Y in place of Tb, and only the DFT relaxation tells the two apart. There Tb is trivalent, with its 4f electrons held in the core, so their levels are left out of the gap.", "check_against_measurements": "This method missed its check: for six elements, differences between mean shifts were 0.32 V off, where 0.25 was allowed and predicting no change gives 0.44. That supports a large change's direction, and not its size. The other quantities are unchecked. No measured shift was compared for Tb.", "limits": "There is no silicon channel, gate metal or fixed charge, and the layer was put at the interface by hand. The potentials have no explicit long-range electrostatics. PET-MAD's energies favour large dipoles more than r²SCAN's do, so it probably exaggerates differences between layers. The slab's free faces can set its gap. The melt's height is fixed by an assumed volume for each oxide, which the added thickness mostly repeats.", "note": "This is one small glass. Its step scatters from glass to glass by 0.6 to 1.2 V, depending on the layer, so only the mean of many is a prediction. A state's shares are as our DFT code divides it among the atoms, and another division would give other shares.", "caution": "Some of these results are doubtful; see the notes after them.", "zero_of_the_shifts": "The blank only adds HfO₂ to HfO₂, which should shift nothing, yet its vacuum step lies 0.26 ± 0.05 V from that of the stack with no layer, for an unknown cause. So the zero of these shifts is unsure by about that much, and those from the blank were mostly more negative than the measured ones.", "threshold_shift_of_all_cells_V": {"mean": -0.387, "standard_error": 0.08, "cells": 128, "mean_from_the_stack_with_no_layer": -0.123}, "r2SCAN": {"vacuum_step_hafnia_less_silica_eV": -0.881, "slab_gap_eV": 4.08, "highest_filled_state_shares": {"O": 0.94, "Si": 0.0, "Hf": 0.06, "Tb": 0.0}, "lowest_empty_state_shares": {"O": 0.53, "Si": 0.01, "Hf": 0.41, "Tb": 0.05}, "threshold_shift_V": -0.815, "largest_force_left_eV_per_angstrom": 0.082, "dopants": {"Tb": {"effective_coordination_number": 5.05, "oxygen_bond_angstrom": 2.271, "share_of_its_oxygens_on_Si": 0.55, "share_of_its_oxygens_on_Hf": 0.48}}, "Si_O_Si_bridges": 40, "oxygens_on_one_Si": 16, "O_O_bonds": 0}, "structure_from_the_learned_potentials": {"cell_angstrom": [10.5, 10.5, 29.0], "elements": "O O O O O Si Si O O O O O O O Si O O Si O O O Si Si Si Si O O Si O O O Si O Si O O O O O O O Si O O O Si O Si O O Si Si O O Si O Si O O Si Si O O O Si O Si O O Si O Si O O O O Hf Hf O Hf Hf O O O O O O O O Hf O O Hf Hf O Hf O Hf Hf O O O Hf O Hf Hf O Hf O Hf O O O O Hf O Hf Hf O Hf O Hf O Hf O O O O O O O O O O O O O O O Hf Hf Hf O O Tb O O Tb Tb O O O O O O Tb O Tb Tb O O Tb Tb O", "tags": "00010000110000011110000101110100111110010010011010111110110100111001111021121221221111122221212221111121122211212212122211121112221211222121211211111111111111111111", "positions_angstrom": [[8.595, 2.858, 5.109], [7.49, 2.323, 7.42], [4.572, 2.184, 7.704], [3.381, 10.135, 12.52], [8.938, 7.068, 8.361], [7.246, 3.088, 6.01], [4.482, 1.883, 6.115], [7.182, 4.684, 6.293], [7.239, 8.115, 13.954], [4.846, 9.411, 9.92], [0.291, 10.341, 7.774], [3.583, 8.041, 5.658], [9.866, 8.601, 6.068], [5.073, 6.066, 6.222], [10.054, 2.414, 5.712], [9.391, 4.153, 11.947], [1.492, 5.458, 13.696], [3.997, 2.508, 9.186], [5.274, 2.356, 10.19], [5.875, 2.416, 5.431], [7.478, 7.368, 6.259], [3.532, 6.531, 6.262], [8.811, 2.454, 8.342], [2.302, 9.098, 11.971], [6.568, 6.095, 6.796], [8.634, 3.668, 9.4], [3.196, 1.056, 9.47], [5.929, 2.921, 11.528], [2.935, 6.519, 7.782], [3.426, 4.046, 9.487], [10.207, 0.818, 5.374], [3.209, 9.513, 6.245], [5.26, 7.915, 12.24], [0.055, 0.157, 11.488], [0.998, 1.441, 11.411], [0.595, 1.702, 14.17], [8.939, 1.138, 9.234], [2.65, 5.409, 5.448], [6.499, 6.269, 8.417], [6.702, 4.337, 11.23], [4.184, 0.282, 5.87], [2.167, 3.931, 5.989], [5.263, 6.23, 14.372], [8.343, 9.506, 7.886], [10.048, 2.59, 7.322], [7.679, 6.863, 9.392], [7.306, 2.083, 11.89], [9.527, 10.202, 8.784], [8.5, 5.988, 10.524], [0.786, 3.398, 5.285], [5.666, 7.729, 13.88], [1.127, 0.98, 15.542], [10.048, 9.681, 10.22], [2.335, 9.123, 10.33], [1.329, 7.097, 13.897], [2.064, 4.099, 7.623], [3.388, 9.914, 9.366], [5.049, 9.793, 20.185], [1.741, 9.798, 5.65], [8.265, 4.38, 10.798], [8.673, 8.107, 7.092], [3.147, 9.31, 7.847], [2.153, 7.53, 12.48], [7.48, 0.802, 14.075], [5.854, 8.826, 11.048], [3.262, 2.797, 5.584], [2.335, 5.307, 8.694], [7.038, 8.066, 10.214], [6.61, 10.085, 11.728], [7.563, 0.572, 12.483], [0.818, 9.605, 12.454], [0.245, 10.005, 6.184], [3.888, 2.689, 23.824], [7.299, 9.542, 16.678], [2.383, 5.968, 19.593], [1.446, 2.688, 23.884], [8.42, 0.972, 19.83], [2.596, 4.438, 23.459], [9.096, 7.937, 21.87], [1.552, 4.169, 15.337], [0.007, 6.187, 22.36], [9.137, 9.693, 23.82], [9.987, 4.246, 18.013], [10.073, 4.051, 15.055], [10.186, 2.797, 20.252], [2.409, 2.986, 19.384], [7.653, 2.877, 19.874], [9.136, 2.692, 23.823], [6.695, 2.69, 23.877], [2.595, 0.938, 23.458], [6.376, 0.94, 22.059], [5.139, 5.963, 20.226], [7.842, 4.439, 23.451], [6.061, 9.493, 18.458], [1.446, 9.686, 23.883], [0.009, 2.689, 22.354], [9.098, 0.946, 21.866], [8.878, 4.478, 19.72], [0.389, 9.76, 18.183], [1.849, 7.769, 15.211], [9.899, 7.918, 18.044], [4.755, 4.542, 18.065], [2.595, 7.936, 23.46], [5.686, 2.464, 16.374], [0.725, 2.47, 18.528], [5.257, 6.19, 22.35], [6.371, 4.44, 22.06], [7.842, 7.939, 23.452], [10.266, 6.18, 20.106], [6.108, 2.845, 18.3], [3.848, 0.94, 21.872], [5.323, 7.727, 17.778], [6.695, 6.19, 23.876], [3.888, 9.692, 23.83], [6.015, 6.077, 18.501], [3.847, 7.944, 21.873], [8.974, 7.892, 19.847], [7.845, 0.94, 23.45], [1.124, 0.939, 22.068], [0.011, 9.687, 22.353], [7.734, 6.306, 19.586], [1.105, 6.553, 18.308], [1.737, 0.626, 18.642], [5.258, 2.689, 22.351], [1.739, 5.394, 16.836], [1.19, 2.336, 16.525], [4.939, 2.69, 20.02], [1.122, 4.44, 22.073], [1.448, 6.187, 23.891], [3.891, 6.19, 23.827], [7.733, 9.459, 19.709], [6.696, 9.69, 23.878], [10.244, 7.292, 13.562], [10.28, 9.588, 20.168], [9.093, 4.446, 21.868], [3.844, 4.444, 21.87], [9.137, 6.189, 23.832], [1.925, 8.378, 18.005], [1.124, 7.934, 22.071], [8.606, 4.671, 16.258], [5.257, 9.691, 22.354], [3.632, 4.514, 19.811], [4.54, 10.446, 17.506], [6.373, 7.941, 22.061], [0.202, 6.028, 11.644], [3.129, 3.284, 14.606], [4.921, 8.916, 14.793], [9.092, 2.702, 13.644], [8.76, 8.39, 15.318], [4.923, 2.879, 12.769], [9.676, 1.036, 18.324], [7.35, 4.436, 17.906], [1.313, 5.744, 9.821], [2.598, 0.4, 15.196], [6.796, 0.984, 18.535], [3.288, 8.957, 16.241], [9.166, 0.516, 12.285], [3.643, 0.86, 19.632], [2.632, 1.58, 13.022], [8.358, 6.523, 16.217], [7.511, 3.833, 14.809], [5.238, 4.058, 14.678], [5.985, 0.342, 15.628], [0.203, 10.266, 16.156]]}, "structure_after_r2SCAN": {"cell_angstrom": [10.5, 10.5, 29.0], "elements": "O O O O O Si Si O O O O O O O Si O O Si O O O Si Si Si Si O O Si O O O Si O Si O O O O O O O Si O O O Si O Si O O Si Si O O Si O Si O O Si Si O O O Si O Si O O Si O Si O O O O Hf Hf O Hf Hf O O O O O O O O Hf O O Hf Hf O Hf O Hf Hf O O O Hf O Hf Hf O Hf O Hf O O O O Hf O Hf Hf O Hf O Hf O Hf O O O O O O O O O O O O O O O Hf Hf Hf O O Tb O O Tb Tb O O O O O O Tb O Tb Tb O O Tb Tb O", "tags": "00010000110000011110000101110100111110010010011010111110110100111001111021121221221111122221212221111121122211212212122211121112221211222121211211111111111111111111", "positions_angstrom": [[8.595, 2.858, 5.109], [7.49, 2.323, 7.42], [4.572, 2.184, 7.704], [3.512, 10.183, 12.371], [8.938, 7.068, 8.361], [7.246, 3.088, 6.01], [4.482, 1.883, 6.115], [7.182, 4.684, 6.293], [7.118, 8.134, 13.781], [4.863, 9.424, 9.809], [0.291, 10.341, 7.774], [3.583, 8.041, 5.658], [9.866, 8.601, 6.068], [5.073, 6.066, 6.222], [10.054, 2.414, 5.712], [9.342, 4.137, 11.888], [1.324, 5.52, 13.573], [3.984, 2.506, 9.172], [5.293, 2.317, 10.116], [5.875, 2.416, 5.431], [7.478, 7.368, 6.259], [3.532, 6.531, 6.262], [8.811, 2.454, 8.342], [2.394, 9.131, 11.934], [6.568, 6.095, 6.796], [8.602, 3.692, 9.358], [3.165, 1.067, 9.47], [5.949, 2.818, 11.468], [2.935, 6.519, 7.782], [3.427, 4.043, 9.485], [10.207, 0.818, 5.374], [3.209, 9.513, 6.245], [5.178, 7.848, 12.075], [0.043, 0.15, 11.437], [0.844, 1.515, 11.267], [0.546, 1.678, 14.002], [8.943, 1.138, 9.236], [2.65, 5.409, 5.448], [6.499, 6.269, 8.417], [6.658, 4.273, 11.213], [4.184, 0.282, 5.87], [2.167, 3.931, 5.989], [5.203, 6.191, 14.238], [8.343, 9.506, 7.886], [10.048, 2.59, 7.322], [7.668, 6.882, 9.376], [7.346, 1.996, 11.775], [9.527, 10.202, 8.784], [8.421, 5.983, 10.518], [0.786, 3.398, 5.285], [5.565, 7.684, 13.719], [1.078, 0.952, 15.365], [10.07, 9.636, 10.194], [2.354, 9.107, 10.298], [1.216, 7.168, 13.795], [2.064, 4.099, 7.623], [3.385, 9.927, 9.343], [4.856, 9.742, 19.95], [1.741, 9.798, 5.65], [8.207, 4.37, 10.761], [8.673, 8.107, 7.092], [3.147, 9.31, 7.847], [2.215, 7.612, 12.522], [7.447, 0.764, 14.0], [5.818, 8.819, 10.96], [3.262, 2.797, 5.584], [2.335, 5.307, 8.694], [7.06, 8.116, 10.164], [6.51, 10.075, 11.694], [7.544, 0.487, 12.42], [0.964, 9.764, 12.437], [0.245, 10.005, 6.184], [3.653, 2.643, 23.566], [7.085, 9.519, 16.458], [2.147, 5.939, 19.428], [1.211, 2.642, 23.626], [8.221, 0.994, 19.579], [2.36, 4.392, 23.201], [8.861, 7.892, 21.612], [1.445, 4.172, 15.169], [-0.228, 6.141, 22.102], [8.901, 9.647, 23.562], [9.772, 4.207, 17.789], [9.979, 4.019, 14.914], [9.912, 2.722, 19.996], [2.152, 2.965, 19.211], [7.414, 2.893, 19.601], [8.901, 2.646, 23.565], [6.459, 2.644, 23.619], [2.36, 0.892, 23.2], [6.14, 0.894, 21.801], [4.922, 5.919, 19.957], [7.606, 4.394, 23.193], [5.886, 9.49, 18.232], [1.211, 9.64, 23.625], [-0.226, 2.644, 22.096], [8.863, 0.9, 21.608], [8.642, 4.476, 19.471], [0.221, 9.73, 17.97], [1.596, 7.72, 15.21], [9.701, 7.913, 17.783], [4.517, 4.523, 17.794], [2.36, 7.891, 23.202], [5.49, 2.413, 16.146], [0.51, 2.442, 18.294], [5.022, 6.144, 22.092], [6.136, 4.394, 21.802], [7.607, 7.893, 23.194], [10.031, 6.151, 19.85], [5.898, 2.841, 18.054], [3.613, 0.894, 21.614], [5.06, 7.734, 17.521], [6.46, 6.144, 23.618], [3.653, 9.646, 23.572], [5.765, 6.068, 18.234], [3.612, 7.898, 21.615], [8.759, 7.881, 19.587], [7.61, 0.894, 23.192], [0.888, 0.893, 21.81], [-0.224, 9.642, 22.095], [7.504, 6.316, 19.287], [0.914, 6.533, 18.115], [1.538, 0.62, 18.394], [5.022, 2.644, 22.093], [1.638, 5.327, 16.715], [1.123, 2.325, 16.328], [4.719, 2.675, 19.761], [0.886, 4.394, 21.815], [1.213, 6.141, 23.633], [3.656, 6.144, 23.569], [7.547, 9.458, 19.474], [6.461, 9.645, 23.62], [10.176, 7.425, 13.318], [10.094, 9.537, 19.929], [8.858, 4.4, 21.61], [3.609, 4.398, 21.612], [8.901, 6.143, 23.574], [1.76, 8.349, 17.903], [0.888, 7.888, 21.813], [8.464, 4.663, 16.042], [5.022, 9.645, 22.096], [3.4, 4.478, 19.555], [4.363, 10.452, 17.31], [6.138, 7.895, 21.803], [0.114, 5.999, 11.584], [2.994, 3.314, 14.355], [4.747, 8.822, 14.605], [9.034, 2.624, 13.523], [8.654, 8.457, 15.159], [4.938, 2.718, 12.696], [9.472, 0.993, 18.069], [7.116, 4.452, 17.618], [1.296, 5.754, 9.791], [2.546, 0.359, 15.034], [6.596, 0.978, 18.308], [3.191, 8.846, 16.164], [9.139, 0.34, 12.259], [3.448, 0.829, 19.383], [2.558, 1.568, 12.848], [8.293, 6.513, 15.938], [7.412, 3.761, 14.617], [5.136, 4.012, 14.526], [5.749, 0.3, 15.348], [0.111, 10.266, 15.95]]}, "notes_on_the_results": {"known_limit": "Where our DFT code holds a lanthanide's 4f shell in the core, it uses pslibrary's PAW files with an added f projector. That projector was set by agreement with VASP, so a repeat in VASP isn't wholly independent. "}, "run_times": ["melt and quench of 2 cells with the learned potential PET-MAD, 64 runs (164 atoms): 2,140 to 5,360 s each on 4 vCPUs (AMD EPYC, Intel Xeon).", "r²SCAN relaxation in our DFT code, 128 runs (164 atoms): 125 to 1,209 s each on 16 vCPUs (AMD EPYC, Intel Xeon).", "HSE06 single point in our DFT code, 4 runs (164 atoms): 485 to 1,834 s each on 16 vCPUs (AMD EPYC, Intel Xeon)."]}